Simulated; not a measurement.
{"formula": "CsBa2Ta3O10", "space_group": "P4/mmm", "property": "point defect", "of": {"defect": "O vacancy", "site": ["O", "2h", 0.5, 0.5, 0.1001]}, "method": {"name": "DD-RSH-CAM supercell at one k-point, with the atoms held where r²SCAN left them after a search in PBEsol, and corrected for its size", "program": "VASP 6.6.1, with our DFT code for the band gap and the permittivities, and pydefect 0.10.1 for the correction", "known_error": "Seven anion vacancies' levels were 0.2 eV from measured ones on average."}, "notes": ["Charges from +2 to 0 were calculated, in a supercell of 128 atoms whose images lie 11.2 Å apart. There, at one mean-value k-point, away from Γ, VASP relaxed six defect structures with PBEsol, and then, with r²SCAN, the best at each charge that the defect held. A relaxation stops, often at its first step in the second functional, once it is predicted to gain under 4 meV more in the first or 8 meV in the second, and that gain is counted. One that runs out of steps may have up to 50 meV left. The size correction (after Kumagai and Oba) uses a static permittivity of 15 to 35 by axis. Of three sites it is on the one that is lowest at a charge of +2, by 0.94 and 1.99 eV in PBEsol. Its other charges were started only there, and on another site its levels may differ. Of the four sites that O has, only three were calculated.", "The remaining notes are on the crystal's structure and ground state.", "The gap in r²SCAN is typically 20 to 30% too narrow, by our tests."], "caution": "Some of these results are doubtful; see the notes after them.", "values": {"stable_charges": null, "transition_levels": null}, "structure": {"cell": {"a": 3.963, "c": 15.901}, "sites": [["Cs", "1a", 0, 0, 0], ["Ba", "2g", 0, 0, 0.3566], ["Ta", "1d", 0.5, 0.5, 0.5], ["Ta", "2h", 0.5, 0.5, 0.2109], ["O", "2e", 0, 0.5, 0.5], ["O", "2h", 0.5, 0.5, 0.1001], ["O", "2h", 0.5, 0.5, 0.376], ["O", "4i", 0, 0.5, 0.2357]], "relaxed_in": "r²SCAN", "starting_structure": "a calculated one, made by putting other elements into a structure from the Materials Project or the Crystallography Open Database and relaxing it with the learned potential PET-OMat"}, "ground_state": {"method": "r²SCAN", "program": "our DFT code", "energy_above_hull_meV_per_atom": 0, "magnetic_order": "none"}, "notes_on_the_results": {"notes": ["VASP then ran DD-RSH-CAM on two of the defect's structures and on the perfect cell, with the atoms held. Those are the states that were stable in r²SCAN or might become so, and the hybrid hasn't tested any other charge. The valence-band top is the perfect cell's highest level, moved by r²SCAN's step from its k-point to the true top, and the gap of 4.7 eV is DD-RSH-CAM's by our DFT code. These values leave out spin–orbit coupling, which hardly changes the ground state's gap. DD-RSH-CAM's share of exact exchange falls from 100% at short range to 25% at long range, which is the inverse of the crystal's electronic permittivity, and is half way between at 0.4 Å. Where a band edge is made of d levels whose shell isn't full, DD-RSH-CAM's gap can be far too wide: by 1 to 3 eV in the monoxides from MnO to NiO (Liu et al., 2020, J. Phys.: Condens. Matter 32, 015502). In our tests it is 0.7 eV too wide in TiO₂, whose shell is empty, and in LiCoO₂, whose cobalt has no moment, it is 6.5 eV where HSE06 gives 4.2.", "Its levels in DD-RSH-CAM aren't settled, since at a charge of +1 a carrier has a wide orbital, which in so small a cell gains up to 0.3 eV too much by exchange with itself.", "Counting from the valence-band top, the study from r²SCAN's energies, in HSE06's gap of 3.4 eV, has (+2/+1) shallow, about 0.035 eV from the conduction-band bottom by a hydrogen-like model; (+1/0) shallow, under 0.01 eV from the conduction-band bottom by a hydrogen-like model.", "These further numbers aren't settled. By DD-RSH-CAM's own states, at +2 and +1, (+2/+1) lies 0.10 eV below the conduction-band bottom. The energy of so spread an electron depends on the cell. At its one k-point, the perfect crystal's lowest empty level lies 0.35 eV above the conduction-band bottom, and the electron gains up to 0.35 eV by exchange with itself."]}, "run_times": {"this_property": ["Our DFT code, r²SCAN DFPT permittivity and Born charges with their ground state (16 atoms, 64 k-points, further k-points of its own for the field's response): 22 s on 16 vCPUs (Intel Xeon).", "Our DFT code, RPA@r²SCAN dielectric matrix at one q-point with its ground state (16 atoms, 4 k-points, 1,042 empty bands, 150 eV screening cutoff): 42 s on 16 vCPUs (Intel Xeon).", "Our DFT code, DD-RSH-CAM single point (16 atoms, 36 k-points): 73 s on 16 vCPUs (Intel Xeon).", "Our DFT code, DD-RSH-CAM's screened stand-in single point with band energies (16 atoms, 36 k-points, bands at 3 k-points): 1.9 min on 16 vCPUs (Intel Xeon).", "Our DFT code, HSE06 single point with band energies (16 atoms, 36 k-points, bands at 3 k-points): 77 s on 16 vCPUs (Intel Xeon).", "Our DFT code, r²SCAN single point with band energies (16 atoms, 98 k-points, bands at 4 k-points): 19 s on 4 vCPUs (Intel Xeon).", "Our DFT code, r²SCAN DFPT Γ-point phonons, permittivity and Born charges with their ground state (16 atoms, 64 k-points, further k-points of its own for the field's response): 50 s on 16 vCPUs (Intel Xeon).", "pydefect, finite-size charge corrections, 9 runs: 2 to 4 s each on 4 vCPUs, summing to 20 s.", "Its runs, timed or not, include those on the perfect crystal, and the semilocal search for the defect's structures."]}}